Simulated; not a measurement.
{"formula": "Cu2Ti3O8", "space_group": "C2/m", "property": "lattice thermal conductivity", "of": {"temperature_K": 300}, "method": {"name": "the phonons' Boltzmann equation with three-phonon, four-phonon and isotope scattering but none by spins, and wave-like tunnelling between branches, on forces from r²SCAN", "program": "The DFT code, phono3py 4.13 and FourPhonon 1.3, with our own scripts for the force constants", "known_error": "In our test of r²SCAN near 300 K on 7 crystals with such strongly damped phonons, it was typically a factor of 1.4 from the measured value, and mostly too low. None of those was a metal or a magnet, or held hydrogen."}, "notes": ["The crystal is taken as perfectly ordered, and any mixing of its elements on one kind of site, as in a solid solution, would usually lower the conductivity, and greatly if their masses differ widely.", "The conductivity is a mean over directions, for the perfect lattice as it is at 0 K, whether or not that survives to this temperature.", "The force constants were fitted to the forces in 108 randomly displaced supercells, with Born charges found by perturbation theory with PBEsol+U, on the crystal as relaxed in that, with a U of 7 eV on Cu.", "The forces are those of the antiferromagnetic state that was calculated, at 0 K. Heat that the spins carry is left out, and so is their scattering of phonons. That scattering would lower the lattice's part, above all where the spins are disordered. In our test at 300 K, MnF₂, MnO and MnTe, and NiO and Fe₂O₃ with a U, came out at 0.7 to 1.4 times their measured conductivities, but Cr₂O₃ at 3.4 times.", "The strongest bonds set the cubic forces' share, which says little of a loosely held atom.", "The carriers' medians are weighted by the heat that each mode carries, and that of the free path needn't be the product of the other two. These medians follow whichever modes still carry the heat, so more scattering can raise them.", "Branches are counted from the lowest at each wavevector.", "The phonons' mesh has 630 wavevectors, and a listed mode's share of the heat is that of all its equivalent wavevectors together. The modes nearest Γ also stand for the longer waves that the mesh misses, so their shares, and those of the lowest frequencies, depend on the mesh. The four-phonon rates are sampled at random, so the lifetime and share of a mode that is scattered mostly that way can be far off.", "Tunnelling between branches is in the conductivity, and is left out of the shares of the heat and of the medians.", "The grains' walls are taken to scatter every phonon. The values by axis within one grain have the bulk crystal's tunnelling.", "An element's sites are numbered in the order in which the structure lists them.", "The heat capacity and the diffusivity too are the vibrations' alone.", "Wavevectors q are in the reciprocal axes of the conventional cell.", "The remaining notes are on the crystal's structure and ground state.", "r²SCAN can choose the wrong magnetic order, or give one to a crystal that really has none."], "caution": "Some of these results are doubtful; see the notes after them.", "structure": {"cell": {"a": 9.652, "b": 5.802, "c": 5.111, "beta": 99.85}, "sites": [["Cu", "4i", 0.2796, 0, 0.9474], ["Ti", "2a", 0, 0, 0], ["Ti", "4h", 0, 0.263, 0.5], ["O", "4i", 0.099, 0, 0.3549], ["O", "4i", 0.3956, 0, 0.62], ["O", "8j", 0.1223, 0.2313, 0.8633]], "relaxed_in": "r²SCAN", "starting_structure": "a calculated one from the Open Quantum Materials Database"}, "values": {"conductivity_W_per_m_K": 2.9, "conductivity_by_axis_W_per_m_K": {"a": 2.3, "b": 3.3, "c": 3.2}, "principal_conductivities_W_per_m_K": [2.3, 3.3, 3.3], "isotopically_pure_conductivity_W_per_m_K": 3.0, "conductivity_in_100_nm_grains_W_per_m_K": 2.5, "conductivity_by_axis_within_one_100_nm_grain_W_per_m_K": {"a": 1.9, "b": 3.0, "c": 2.7}, "frequency_below_which_heat_is_carried_in_100_nm_grains_cm-1": {"50%": 88, "90%": 263}, "percent_of_heat_by_the_lowest_three_branches_in_100_nm_grains": 57, "lattice_thermal_diffusivity_mm2_per_s": 1.0, "isochoric_heat_capacity_MJ_per_m3_K": 2.9, "heat_carriers": {"median_free_path_nm": 6.8, "median_speed_km_per_s": 3.1, "median_lifetime_ps": 2.0, "percent_of_heat_capacity_that_carries_half_the_heat": 0.94}, "frequency_below_which_heat_is_carried_cm-1": {"50%": 77, "90%": 240}, "percent_of_heat_by_frequency_cm-1": {"0 to 50": 33, "50 to 100": 32, "100 to 150": 14, "150 to 200": 7, "200 to 250": 6, "250 to 300": 3, "300 to 350": 2, "over 350": 4}, "percent_of_heat_by_branch": {"1": 23, "2": 27, "3": 14, "4": 10, "5": 3, "6": 1, "7 to 39": 22}, "modes_that_carry_the_most_heat": [{"branch": 2, "at": "q = (1/5, 0, 1/9)", "equivalent_wavevectors": 2, "frequency_cm-1": 44, "speed_km_per_s": 4.1, "lifetime_ps": 27, "percent_of_heat": 2.8}, {"branch": 2, "at": "q = (1/5, 0, 0)", "equivalent_wavevectors": 2, "frequency_cm-1": 24, "speed_km_per_s": 3.4, "lifetime_ps": 32, "percent_of_heat": 2.5}, {"branch": 3, "at": "q = (0, 1/7, 0)", "equivalent_wavevectors": 2, "frequency_cm-1": 72, "speed_km_per_s": 8.2, "lifetime_ps": 4.1, "percent_of_heat": 2.5}, {"branch": 1, "at": "q = (0, 1/7, 0)", "equivalent_wavevectors": 2, "frequency_cm-1": 24, "speed_km_per_s": 3.0, "lifetime_ps": 30, "percent_of_heat": 2.5}, {"branch": 2, "at": "q = (1/5, 0, −1/9)", "equivalent_wavevectors": 2, "frequency_cm-1": 33, "speed_km_per_s": 4.3, "lifetime_ps": 18, "percent_of_heat": 2.5}, {"branch": 2, "at": "q = (0, 0, 1/9)", "equivalent_wavevectors": 2, "frequency_cm-1": 27, "speed_km_per_s": 3.5, "lifetime_ps": 24, "percent_of_heat": 2.3}, {"branch": 1, "at": "q = (1/5, 0, 0)", "equivalent_wavevectors": 2, "frequency_cm-1": 21, "speed_km_per_s": 3.3, "lifetime_ps": 28, "percent_of_heat": 2.2}, {"branch": 1, "at": "q = (1/5, 0, −1/9)", "equivalent_wavevectors": 2, "frequency_cm-1": 30, "speed_km_per_s": 3.0, "lifetime_ps": 33, "percent_of_heat": 2.2}], "heat_capacity_weighted_anharmonic_linewidth_percent_of_frequency": 7.1, "cubic_forces_at_classical_thermal_displacements_percent_of_harmonic": 16, "four_phonon_percent_of_heat_carrying_phonons_scattering": 16, "tunnelling_percent_of_conductivity": 26}, "ground_state": {"method": "r²SCAN", "program": "dft", "energy_above_hull_meV_per_atom": 92, "magnetic_order": "antiferromagnetic"}, "notes_on_the_results": {"notes": ["The direction of the lowest principal value lies 9° from a.", "The conductivity would be 19% higher without four-phonon scattering, and 1% lower in the relaxation-time approximation.", "Our own correction for the longest sound waves, which phono3py's mesh samples poorly, gives 11% of the conductivity.", "Tunnelling isn't calculated again for the mean values without four-phonon scattering, with one isotope of each element and in grains, but is held at 0.75 W/(m K).", "By the fitted force constants, the lowest optical mode at Γ is 92 cm⁻¹, moving the atoms mostly along a, with 91% of its kinetic energy on Ti (91% on Ti2); and the lowest mode of the waves that double the cell, at q = (0, 0, 1/2), is 21 cm⁻¹, with 91% of its kinetic energy on Ti (48% on Ti1 and 44% on Ti2). Under 40 cm⁻¹ the fit can be off by tens of cm⁻¹, and can hide a weak instability.", "At 300 K its phonons are strongly damped. Heat then also shifts their frequencies, which is left out, and can change the value by a third or more.", "A separate calculation of its harmonic spectrum, by frozen waves, found no imaginary mode at its own wavevectors.", "The remaining notes are on the crystal's structure and ground state.", "Without a U, the gap in r²SCAN of a compound with moments on an open d shell can be several times too narrow."]}, "run_times": {"this_property": ["Drawing of randomly displaced supercells: 2 s on 4 vCPUs (AMD EPYC).", "r²SCAN single point, 112 runs (spin-polarised): from 18 s (39 atoms, 12 k-points) to 58 s (39 atoms, 18 k-points) on 16 vCPUs, summing to 63 min.", "PBEsol+U single point, 4 runs (13 atoms, spin-polarised): from 12 s (48 k-points, light settings) to 19 s (64 k-points) on 4 vCPUs (AMD EPYC), summing to 60 s.", "PBEsol+U single point (13 atoms, 288 k-points, spin-polarised): 18 s on 16 vCPUs (AMD EPYC).", "PBEsol+U search for the lowest filling of the orbitals, 2 runs (13 atoms, 3×3×3 k-mesh, spin-polarised, light settings): 10 to 26 s each on 4 vCPUs (AMD EPYC).", "PBEsol+U relaxation (13 atoms, 64 k-points, spin-polarised, 7 steps): 12 s on 16 vCPUs (AMD EPYC).", "PBEsol+U single point with band energies, 3 runs (13 atoms, 288 k-points, spin-polarised): from 19 s (bands at 67 k-points) to 22 s (bands at 146 k-points) on 16 vCPUs (AMD EPYC), summing to 62 s.", "PBEsol+U DFPT permittivity and Born charges with their ground state (13 atoms, 120 k-points, 480-point k-mesh for the field's response in a reduced basis, spin-polarised): 4.7 min on 16 vCPUs (AMD EPYC).", "phono3py and FourPhonon, phonon Boltzmann transport with three-phonon scattering and randomly sampled four-phonon processes, after a fit of force constants to given forces (13 atoms, 630 three-phonon q-points): 6.7 min on 16 vCPUs (AMD EPYC).", "Together these used 20 vCPU-hours."]}}